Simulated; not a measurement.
{"property": "XPS core-level shifts at a defect", "host": "monoclinic HfO₂", "formula": "HfO2", "space_group": "P2_1/c", "defect": "Al on a site of Hf next to Ta on a site of Hf", "symbol": "Al_Hf–Ta_Hf(0)", "charge": 0, "series": ["Core-level shifts of Ta in monoclinic HfO₂", "Core-level shifts of Al in monoclinic HfO₂", "Core-level shifts of the host's atoms around a guest on a site of Hf next to Ta on a site of Hf in monoclinic HfO₂"], "method": "Every value is calculated by DFT, and not measured, in the plane-wave PAW program VASP 6.6.1. The cell has 144 sites, on a lattice from r²SCAN in our DFT code, with one mean-value k-point, a cutoff of 410 eV and the PAW files Al_GW, Hf_sv_GW, O and Ta_pv. The start is the lowest state of this charge in an earlier search of many sites, shapes and spins, in r²SCAN and HSE06. Its relaxation is in the meta-GGA r²SCAN, as a closed shell. That state's bonds, charges and core levels are used to choose at most three atoms, within 5.5 Å of the defect. On that structure, r²SCAN, the screened hybrid HSE06 and the GGA PBEsol give each one's binding energy as the difference of two total energies (ΔSCF), without and with a whole core hole. Its electron leaves the cell, the valence electrons relax, and the atoms and the other core electrons are held. The hole has no spin, and there is no spin–orbit coupling. Such an energy holds a constant of the PAW file, so only its shift is given, from a reference in the same supercell. Our own code aligns each cell with the perfect one by its far atoms' core levels, and takes out the potential of a charged defect's images, as Kumagai and Oba's point charges (Phys. Rev. B 89, 195205) in the crystal's calculated static permittivity. Bader charges are from critic2, with the smooth valence density summed in the whole density's basins, so they can differ from all-electron ones. The warm-ups start from neutral atoms' density, which in a charged cell draws a harmless warning from VASP's mixer (BRMIX).", "definitions": "A positive shift is to a higher binding energy. It's that between two peaks of one sample, with one Fermi level, in the limit of few defects. A defect that moves the Fermi level also moves all the peaks together, which isn't counted. A charged defect's own potential is counted, with no screening by free carriers or by a nearby defect of the other sign. The initial-state part is from the Kohn–Sham core level in the ground state, and the screening part is the rest, which is negative where the electrons screen the hole better than at the reference. The final state is the one that an SCF with a closed shell reached, and there are no satellites, widths or intensities. Few atoms lie beside a dilute defect, so a shift doesn't show that its peak could be seen. A small v is a vacancy.", "lab_check": "This method missed its lab check, whose mark was a mean miss of 25%. On 36 shifts of a host's atom with one or two known bonds changed, r²SCAN's mean miss was 0.63 eV, or 56% of the measured shifts' mean size (59% in HSE06 and 52% in PBEsol). Of the 34 that were measured at 0.3 eV or more, it gave 33 the right sign and 1 almost no shift, but it gave the smaller shift of Si–H in silicon the wrong sign. All are lines of O, C, Si, Ge or As, so no metal's line was checked, and none was measured at a lone defect in a bulk crystal. They are of the same bond at a surface, at an interface or in a film, where its strain, screening and charge differ. Our shift was too large in 13 of the 14 where our defect was charged (mostly O–H), and too small in 15 of the 22 where it was neutral. On 6 shifts between two forms of a guest, mostly in heavily doped or implanted samples, r²SCAN's mean miss was 2.55 eV (89%), with every sign right. Most of that miss is from two shifts in SiO₂ between forms of opposite charge, which it made about 2.5 times too large.", "known_error": "In our tests in r²SCAN, a cell about twice as large moved 35 shifts at 16 charged defects by a mean 0.02 eV (1.5% of their mean size) and at most 0.08, and 12 shifts at 6 neutral ones by a mean 0.04 eV (6%) and at most 0.15, at a deep defect in silicon. A cutoff of 600 eV with harder PAW files for the light elements moved 20 shifts by a mean 0.01 eV (0.7%). Like atoms' core levels in the perfect cells differ by up to 0.04 eV, and mostly by under 0.01, so a shift of under 0.1 eV means little. Searching 61 defects again, with three times the random moves, found a lower state at 7 of their 183 stable charges (4%).", "notes": ["In our test on one pair of gas molecules, the frozen core of this PAW file for Ta made the Ta 4f shift 16% larger than all-electron ΔSCF's in PySCF.", "In our tests on a few gas molecules, the frozen core of this PAW file for Al put two Al 2p shifts a mean 0.15 eV (12%) off all-electron ΔSCF's in PySCF."], "lines": [{"line": "Ta 4f", "atom": "Ta1", "which": "the defect's own Ta", "neighbours_in_r²SCAN": "7 O at 1.95 to 2.26 Å", "Bader_charge_in_r²SCAN_e": 2.93, "against": "the line of Ta_Hf(+1) in the same crystal", "shift_eV": {"r²SCAN": -0.43, "HSE06": -0.45, "PBEsol": -0.42}, "agreement_between_methods": "The three methods agree on the sign. They span 0.03 eV, or 7% of their mean size.", "parts_in_r²SCAN_eV": {"initial_state": -0.44, "screening": 0.01}, "alignment_and_images_included_in_r²SCAN_eV": -0.27, "reference_sites_in_r²SCAN": [{"neighbours": "7 O at 1.94 to 2.21 Å", "Bader_charge_e": 2.94}]}, {"line": "Al 2p", "atom": "Al2", "which": "the defect's own Al", "neighbours_in_r²SCAN": "6 O at 1.85 to 2.07 Å", "Bader_charge_in_r²SCAN_e": 2.52, "against": "the line of Al_Hf(-1) in the same crystal", "shift_eV": {"r²SCAN": 0.16, "HSE06": 0.16, "PBEsol": 0.16}, "agreement_between_methods": "The three methods agree on the sign. They span 0.00 eV, or 0% of their mean size.", "parts_in_r²SCAN_eV": {"initial_state": 0.16, "screening": 0.0}, "alignment_and_images_included_in_r²SCAN_eV": 0.13, "reference_sites_in_r²SCAN": [{"neighbours": "6 O at 1.85 to 2.12 Å", "Bader_charge_e": 2.52}]}, {"line": "O 1s", "atom": "O8", "which": "the O whose bonds the defect changes most, or one of several such, which is on or near a site of its own, 2.0 Å from the nearest part of the defect", "neighbours_in_r²SCAN": "1 Al at 2.02 Å, 1 Ta at 2.05 Å and 1 Hf at 2.13 Å", "Bader_charge_in_r²SCAN_e": -1.35, "against": "the line of O on the same kind of site in the perfect crystal", "shift_eV": {"r²SCAN": 0.04, "HSE06": 0.04, "PBEsol": 0.02}, "shift_from_the_mean_line_of_all_its_sites_eV": {"r²SCAN": -0.2, "HSE06": -0.22, "PBEsol": -0.21}, "agreement_between_methods": "The three methods agree that it's within 0.1 eV of zero. They span 0.02 eV.", "parts_in_r²SCAN_eV": {"initial_state": 0.15, "screening": -0.11}, "alignment_and_images_included_in_r²SCAN_eV": -0.13, "reference_sites_in_r²SCAN": [{"share": 0.5, "neighbours": "4 Hf at 2.14 to 2.25 Å", "Bader_charge_e": -1.35, "shift_from_the_mean_eV": 0.24}, {"is_this_atom's": true, "share": 0.5, "neighbours": "3 Hf at 2.04 to 2.14 Å", "Bader_charge_e": -1.29, "shift_from_the_mean_eV": -0.24}]}], "structure_in_r²SCAN": {"shape": "One Ta lies on a 7-fold site of Hf, with 7 O at 1.95 to 2.26 Å. One Al lies on a 7-fold site of Hf, with 6 O at 1.85 to 2.07 Å. Those two atoms are 3.57 Å apart.", "largest_force_eV_per_Å": 0.02, "triplet_above_the_closed_shell_at_this_structure_and_k_point_eV": 4.44, "nearest_and_most_shifted_atoms": {"columns": "atom, x, y and z (Å from the defect's middle), Bader charge (e), and initial-state shift (eV; Al 2p, Hf 4f, O 1s and Ta 4f) from its own site in the perfect crystal, or for one of the defect's own atoms from its reference", "rows": ["Ta1 0.150 1.098 -1.396 +2.93 -0.44", "Al2 -0.149 -1.098 1.397 +2.52 +0.16", "O3 1.421 -2.073 1.500 -1.39 -0.30", "O4 0.508 -0.339 3.037 -1.38 -0.23", "O5 1.335 -0.264 -2.125 -1.25 +0.54", "O6 -1.502 0.292 -0.686 -1.25 -0.20", "O7 1.775 2.226 -1.109 -1.27 +0.39", "O8 0.773 0.418 0.431 -1.35 +0.15", "O9 -0.905 -2.234 -0.119 -1.43 -0.27", "O10 -1.719 0.044 2.045 -1.43 -0.31", "O11 -1.272 -2.514 2.409 -1.40 -0.19", "O12 -0.462 2.575 -2.757 -1.33 +0.22", "O13 -0.904 0.128 -3.082 -1.32 +0.16", "O14 -0.874 2.730 -0.208 -1.34 -0.03", "Hf15 2.203 -1.420 3.373 +2.65 -0.13", "Hf16 2.544 1.550 0.773 +2.66 +0.25"]}, "references": {"Al_Hf(-1)": "One Al lies on a 7-fold site of Hf, with 6 O at 1.85 to 2.12 Å.", "Ta_Hf(+1)": "One Ta lies on a 7-fold site of Hf, with 7 O at 1.94 to 2.21 Å."}, "primitive_cell_Å": ["5.1136 0.0000 -0.0068", "0.0000 5.1816 0.0000", "-0.8647 0.0000 5.2237"], "supercell_matrix": [[-1, 2, -1], [1, 2, 1], [2, -1, -1]], "nearest_image_Å": 12.4}, "run_times": ["r²SCAN relaxation in VASP, with core levels and a triplet's single point, 3 runs (144 atoms): 535 to 962 s each on 16 vCPUs (AMD EPYC).", "r²SCAN relaxation of the perfect cell in VASP, with core levels and Bader charges (144 atoms): 341 s on 16 vCPUs (AMD EPYC).", "r²SCAN single point in VASP, and its Bader charges in critic2, 4 runs (144 atoms): 180 to 323 s each on 16 vCPUs (AMD EPYC, Intel Xeon).", "r²SCAN single points without a core hole and with each, in VASP, from a semilocal warm-up, 4 runs (144 atoms): 285 to 1,432 s each on 16 vCPUs (AMD EPYC, Intel Xeon).", "HSE06 single point without a core hole, in VASP, from a semilocal warm-up, 4 runs (144 atoms): 1,096 to 1,951 s each on 16 vCPUs (AMD EPYC, Intel Xeon).", "HSE06 single point with a core hole, in VASP, from a semilocal warm-up, 7 runs (144 atoms): 1,254 to 2,419 s each on 16 vCPUs (AMD EPYC, Intel Xeon).", "PBEsol single points without a core hole and with each, in VASP, from a semilocal warm-up, 4 runs (144 atoms): 313 to 549 s each on 16 vCPUs (AMD EPYC, Intel Xeon).", "PBEsol single point without a core hole, in VASP, from a semilocal warm-up (144 atoms): 222 s on 16 vCPUs (AMD EPYC)."]}